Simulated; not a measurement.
{"formula": "Ba3ZnNb2O9", "space_group": "P-3m1", "property": "point defect", "of": {"defect": "Ti on Nb's site"}, "method": {"name": "HSE06 supercell at one k-point, with the atoms held where r²SCAN left them after a search in PBEsol, and corrected for its size", "program": "VASP 6.6.1, with our DFT code for the band gap and the permittivities, and pydefect 0.10.1 for the correction"}, "notes": ["Charges from +3 to −1 were calculated, in a supercell of 90 atoms whose images lie 10.0 Å apart. There, at one mean-value k-point, away from Γ, VASP relaxed 14 defect structures with PBEsol, and then, with r²SCAN, the best at each charge that the defect held. A relaxation stops, often at its first step in the second functional, once it is predicted to gain under 4 meV more in the first or 8 meV in the second, and that gain is counted. One that runs out of steps may have up to 50 meV left. The size correction (after Kumagai and Oba) uses a static permittivity of 36 to 60 by axis.", "VASP then ran HSE06 on five of the defect's structures and on the perfect cell, with the atoms held. Those are the states that were stable in r²SCAN or might become so, with any other spin that lay lowest in PBEsol but that neither of the two could hold, and the hybrid hasn't tested any other charge. The valence-band top is the perfect cell's highest level, moved by r²SCAN's step from its k-point to the true top, and the gap of 4.4 eV is HSE06's by our DFT code.", "Where Ti has a partly filled d or f shell, its levels are less sure, since its structures and spins come from semilocal functionals, and a hybrid too can misplace such a shell.", "This Ti has no valence electron left to give once the defect's charge is −1, so at +1 the further holes are on the host's atoms. Only the nearest neighbours are listed, so longer bonds may be left out.", "In such a compound of Nb, HSE06's gap may be too wide as well as too narrow, and the levels' depths err with it.", "The remaining notes are on the crystal's structure and ground state.", "In a wide-gap oxide of Ti, V, Nb, Ta, Mo or W, the gap in r²SCAN is typically 0 to 15% below the measured edge of absorption, by our tests."], "caution": "Some of these results are doubtful; see the notes after them.", "structure": {"cell": {"a": 5.789, "c": 7.11}, "sites": [["Ba", "1a", 0, 0, 0], ["Ba", "2d", "1/3", "2/3", 0.3352], ["Zn", "1b", 0, 0, 0.5], ["Nb", "2d", "1/3", "2/3", 0.8227], ["O", "3e", 0.5, 0, 0], ["O", "6i", 0.1722, 0.8278, 0.6757]], "relaxed_in": "r²SCAN", "starting_structure": "a calculated one from the Materials Project"}, "values": {"host_band_gap_eV": 4.35, "stable_charges": [1, -1], "transition_levels": [{"charges": "+1/-1", "above_valence_band_eV": 1.16, "below_conduction_band_eV": 3.2}]}, "ground_state": {"method": "r²SCAN", "program": "our DFT code", "energy_above_hull_meV_per_atom": 0, "magnetic_order": "none"}, "notes_on_the_results": {"notes": ["As the Fermi level rises through the gap, the defect's charge goes from +1 to −1. (+1/−1) lies 1.16 eV above the valence-band top and 3.20 eV below the conduction-band bottom. It takes more than one electron at once (negative U), and there the charge 0 lies 0.36 eV higher.", "Counting from the valence-band top, the study from r²SCAN's energies, in the same gap, has (+1/−1) at 1.04 eV.", "At a charge of −1, it has 6 O at 1.88 to 2.14 Å, where Nb had 6 O at 1.92 to 2.09 Å. At a charge of +1, it has 6 O at 1.83 to 2.22 Å, where Nb had 6 O at 1.92 to 2.09 Å, and lies 0.4 Å off the site, and two O have formed a bond of 1.53 Å.", "At a charge of +2, HSE06 leaves a force of 1.8 eV/Å, net of any in the perfect cell, on an atom of a localised state that misses being stable by 0.04 eV, so that state might gain up to some tenths of an eV by relaxing."], "on_the_method": {"known_error": "Only two deep acceptors' levels were checked, which were 0.06 and 0.13 eV deeper than measured."}}, "run_times": {"this_property": ["Our DFT code, r²SCAN single point (15 atoms, 4×4×4 k-mesh): 7 s on 4 vCPUs (AMD EPYC).", "Our DFT code, HSE06 single point with band energies (15 atoms, 36 k-points, bands at 2 k-points): 39 s on 16 vCPUs (AMD EPYC).", "Our DFT code, r²SCAN single point with band energies (15 atoms, 100 k-points, bands at 4 k-points): 12 s on 4 vCPUs (AMD EPYC).", "Our DFT code, r²SCAN DFPT Γ-point phonons, permittivity and Born charges with their ground state (15 atoms, 4×4×4 k-mesh, further k-points of its own for the field's response): 24 s on 16 vCPUs (AMD EPYC).", "pydefect, finite-size charge corrections, 25 runs: 2 to 3 s each on 4 vCPUs, summing to 65 s.", "Its runs, timed or not, include those on the perfect crystal, and the semilocal search for the defect's structures."]}}